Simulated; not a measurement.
{"formula": "Ag2HgSnTe2S2", "space_group": "C2", "property": "point defect", "of": {"defect": "Te vacancy"}, "method": {"name": "HSE06 supercell at one k-point, with the atoms held where r²SCAN+rVV10 left them after a search in PBEsol, and corrected for its size", "program": "VASP 6.6.1, with our DFT code for the band gap and the permittivities, and pydefect 0.10.1 for the correction", "known_error": "Seven anion vacancies' levels were 0.5 eV from measured ones on average."}, "notes": ["The remaining notes are on the crystal's structure and ground state.", "The ground state's two gaps alone don't show whether spin–orbit coupling has inverted the bands.", "r²SCAN+rVV10 puts Cu's and Ag's filled d levels too high, so such a compound's gap is typically 0.6 to 1.1 eV too narrow, and can close."], "caution": "Some of these results are doubtful; see the notes after them.", "structure": {"cell": {"a": 13.695, "b": 6.025, "c": 6.037, "beta": 115.1}, "sites": [["Ag", "4c", 0.247, 0, 0.3164], ["Hg", "2a", 0, 0.5451, 0], ["Sn", "2b", 0, 0.0584, 0.5], ["Te", "4c", 0.1405, 0.7852, 0.8666], ["S", "4c", 0.1143, 0.2687, 0.3588]], "relaxed_in": "r²SCAN+rVV10", "starting_structure": "a calculated one from the Open Quantum Materials Database"}, "values": {"host_band_gap_eV": 0.65, "stable_charges": [0], "further_charges_may_be_stable": true, "transition_levels": []}, "ground_state": {"method": "r²SCAN+rVV10", "program": "our DFT code", "energy_above_hull_meV_per_atom": 59, "magnetic_order": "none"}, "notes_on_the_results": {"notes": ["Charges from +2 to 0 were calculated, in a supercell of 48 atoms whose images lie 11.4 Å apart. There, at one mean-value k-point, away from Γ, VASP relaxed six defect structures with PBEsol, and then, with r²SCAN+rVV10, the best at each charge that the defect held. A relaxation stops, often at its first step in the second functional, once it is predicted to gain under 4 meV more in the first or 8 meV in the second, and that gain is counted. One that runs out of steps may have up to 50 meV left. The size correction (after Kumagai and Oba) uses a static permittivity of 13.5 to 17.2 by axis, from our DFT code's perturbation theory with r²SCAN. That functional gives this crystal a direct gap of only 0.26 eV, so the permittivity is a rough one, from a coarse k-mesh that avoids the points of high symmetry.", "VASP then ran HSE06 on one of the defect's structures and on the perfect cell, with the atoms held. Those are the states that were stable in r²SCAN or might become so, and the hybrid hasn't tested any other charge. The valence-band top is the perfect cell's highest level, moved by r²SCAN's step from its k-point to the true top, and the gap of 0.7 eV is HSE06's by our DFT code. These values leave out spin–orbit coupling, which narrows the ground state's gap by 0.07 eV.", "The defect is neutral at every Fermi level, with no level found in the gap. No positive state was found to be stable in the gap. No negative state was found to be stable in the gap.", "Counting from the valence-band top, the study from r²SCAN+rVV10's energies, in the same gap, has no level in the gap.", "At a charge of 0, its nearest Sn (at first 2.77 Å away) moves about 0.7 Å inwards, its nearest Hg (at first 2.79 Å away) moves about 0.8 Å outwards, and its 2 nearest Ag (at first 2.80 to 2.83 Å away) move by 0.1 to 0.6 Å outwards.", "No run was made at a negative charge, since the search stops where PBEsol shows no level of the defect's own for more electrons, so such a state isn't ruled out."]}, "run_times": {"this_property": ["Our DFT code, r²SCAN single point, 2 runs (8 atoms): 6 s (48 k-points) and 18 s (200 k-points) on 4 vCPUs (AMD EPYC).", "Our DFT code, r²SCAN single point with band energies (8 atoms, 96 k-points, bands at 194 k-points): 19 s on 16 vCPUs (AMD EPYC).", "Our DFT code, r²SCAN single point with band energies, 3 runs (8 atoms, 96 k-points): from 13 s (bands at 6 k-points) to 19 s (bands at 16 k-points) on 4 vCPUs (AMD EPYC), summing to 48 s.", "Our DFT code, HSE06 single point with band energies, 2 runs (8 atoms, 75 k-points): 2.7 min (bands at 5 k-points) and 2.9 min (bands at 2 k-points) on 16 vCPUs.", "Our DFT code, HSE06 single point (8 atoms, 75 k-points): 60 s on 16 vCPUs (AMD EPYC).", "Our DFT code, r²SCAN single point with band energies (8 atoms, 75 k-points, bands at 4 k-points): 10 s on 4 vCPUs (AMD EPYC 9R45).", "Our DFT code, r²SCAN DFPT permittivity and Born charges with their ground state (8 atoms, 48 k-points): 8.1 min on 4 vCPUs (Intel Xeon 6975P-C).", "Our DFT code, r²SCAN DFPT Γ-point phonons with their ground state (8 atoms, 48 k-points): 46 min on 4 vCPUs (AMD EPYC).", "pydefect, finite-size charge corrections, 4 runs: 2 s each on 4 vCPUs, summing to 8 s.", "Its runs, timed or not, include those on the perfect crystal, and the semilocal search for the defect's structures."]}}